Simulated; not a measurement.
{"formula": "YBO2Se", "space_group": "Cmc2_1", "property": "point defect", "of": {"defect": "Er on Y's site"}, "method": {"name": "HSE06 supercell at one k-point, with the atoms held where r²SCAN left them after a search in PBEsol, and corrected for its size, with the 4f electrons of Er held in the core, as many as Er³⁺ has", "program": "VASP 6.6.1, with our DFT code for the band gap and the permittivities, and pydefect 0.10.1 for the correction", "known_error": "This sort of defect wasn't checked systematically, but donors' levels deeper than 0.1 eV were 0.3 eV from measured ones on average, and anion vacancies' 0.5 eV; any level at which the 4f shell of Er gains or loses an electron is missing, and so is any charge that needs one; it binds localised holes less deeply than our study in r²SCAN, by up to 2 eV in the widest gaps."}, "notes": ["Charges from +2 to −2 were calculated, in a supercell of 50 atoms whose images lie 9.7 Å apart. There, at one mean-value k-point, away from Γ, VASP relaxed 15 defect structures with PBEsol, and then, with r²SCAN, the best at each charge that the defect held. A relaxation stops, often at its first step in the second functional, once it is predicted to gain under 4 meV more in the first or 8 meV in the second, and that gain is counted. One that runs out of steps may have up to 50 meV left. The size correction (after Kumagai and Oba) uses a static permittivity of 6.2 to 11.4 by axis.", "The 4f electrons of Er are held in the core, so any band edge, level or trapping that they would bring is left out.", "An electron that might trap itself beside it wasn't sought. Only the nearest neighbours are listed, so longer bonds may be left out.", "The remaining notes are on the crystal's structure and ground state.", "The gap in r²SCAN is typically 20 to 30% too narrow, by our tests."], "caution": "Some of these results are doubtful; see the notes after them.", "values": {"host_band_gap_eV": 3.28, "stable_charges": [0], "transition_levels": []}, "structure": {"cell": {"a": 5.635, "b": 16.49, "c": 4.18}, "sites": [["Y", "4a", 0, 0.1805, 0], ["B", "4a", 0, 0.0403, 0.4118], ["O", "4a", 0, 0.0315, 0.0808], ["O", "4a", 0, 0.116, 0.5155], ["Se", "4a", 0, 0.31, 0.5076]], "relaxed_in": "r²SCAN", "starting_structure": "a calculated one from the Open Quantum Materials Database"}, "ground_state": {"method": "r²SCAN", "program": "our DFT code", "energy_above_hull_meV_per_atom": 0, "magnetic_order": "none"}, "notes_on_the_results": {"notes": ["VASP then ran HSE06 on two of the defect's structures and on the perfect cell, with the atoms held. Those are the states that were stable in r²SCAN or might become so, and the hybrid hasn't tested any other charge. The valence-band top is the perfect cell's highest level, moved by r²SCAN's step from its k-point to the true top, and the gap of 3.3 eV is HSE06's by our DFT code.", "The defect is neutral at every Fermi level, with no level found in the gap. No positive state was found to be stable in the gap (though the crossing (+1/0) lies only 0.30 eV inside the valence band). No negative state was found to be stable in the gap.", "Counting from the valence-band top, the study from r²SCAN's energies, in the same gap, has (+1/0) at 0.06 eV. That study's energy at a charge of +1 isn't plain r²SCAN's, whose self-interaction tends to spread a carrier. The trapped hole's energy is taken from its orbital, as calculated in the same structure without that carrier.", "At a charge of 0, it has 3 O at 2.25 to 2.44 Å and 4 Se at 2.81 to 3.01 Å, where Y had 3 O at 2.29 to 2.48 Å and 4 Se at 2.82 to 3.01 Å.", "HSE06 often makes so wide a gap too narrow, by a few tenths of an eV or, in the widest, by over 2 eV, so levels may lie further from one edge or both than is given, and one just inside the true gap may be missed."]}, "run_times": {"this_property": ["Our DFT code, r²SCAN single point (10 atoms, 48 k-points): 8 s on 4 vCPUs (AMD EPYC).", "Our DFT code, HSE06 single point with band energies (10 atoms, 48 k-points, bands at 2 k-points): 8.1 min on 16 vCPUs (AMD EPYC).", "Our DFT code, r²SCAN single point with band energies (10 atoms, 105 k-points, bands at 4 k-points): 11 s on 4 vCPUs (AMD EPYC).", "Our DFT code, r²SCAN DFPT Γ-point phonons, permittivity and Born charges with their ground state (10 atoms, 48 k-points, further k-points of its own for the field's response): 30 s on 16 vCPUs (AMD EPYC).", "pydefect, finite-size charge corrections, 17 runs: 2 to 4 s each on 4 vCPUs, summing to 45 s.", "Its runs, timed or not, include those on the perfect crystal, and the semilocal search for the defect's structures."]}}